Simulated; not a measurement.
{"formula": "Co2IrPd", "space_group": "P4/mmm", "property": "magnetic moments under pressure", "method": {"name": "r²SCAN, from cells of slightly less and more volume with the shape and atoms relaxed, at 0 K", "program": "dft", "known_error": "In our tests of r²SCAN on three strongly magnetic metals, the net moment's fall with pressure was within 12% of the measured one in two of them, but three times too small in YFe₂, and in 29 crystals whose d ln m/d ln V was 1 or more, another meta-GGA found no magnetic order in half, and typically differed by a factor of two in the rest."}, "notes": ["The values leave out spin–orbit coupling.", "The remaining notes are on the crystal's structure and ground state.", "r²SCAN puts the magnetic metals Cr, Fe and Co too low in energy beside many of their compounds, so one that has been made can seem unstable, most of all where that element is among its competing phases.", "The magnetic orders were compared without spin–orbit coupling, which is strong on Ir, and can change which is lowest.", "r²SCAN can give a metal moments that are too large, or that the real one lacks, and can choose the wrong order."], "structure": {"cell": {"a": 2.692, "c": 7.256}, "sites": [["Co", "2g", 0, 0, 0.2447], ["Ir", "1c", 0.5, 0.5, 0], ["Pd", "1d", 0.5, 0.5, 0.5]], "relaxed_in": "r²SCAN", "starting_structure": "a calculated one from the Alexandria database"}, "values": {"log_moment_slope_with_log_volume": 0.43, "hydrostatic_bulk_modulus_GPa": 216}, "ground_state": {"method": "r²SCAN", "program": "dft", "energy_above_hull_meV_per_atom": 64, "magnetic_order": "ferromagnetic"}, "notes_on_the_results": {"notes": ["With 2% less and more volume (steps of 0.02 in ln V), and the shape and atoms relaxed, in the same magnetic order, the pressure changes by +4.53 and −4.12 GPa, which is a bulk modulus of 216 GPa. Each 1% of volume changes a by 0.34% and c by 0.33%.", "The integral of the spin density's size, which is 1.49 μB per atom, changes by −0.92% when squeezed and by +0.80% when stretched, so d ln m/d ln V is 0.43. The net moment changes by −0.046 and +0.038 μB per formula unit."]}, "run_times": {"this_property": ["r²SCAN relaxation in a fixed cell, 5 runs (4 atoms, 3,888 k-points, spin-polarised): from 12 s (1 step) to 38 s (3 steps) on 16 vCPUs (Intel Xeon), summing to 2.1 min."]}}